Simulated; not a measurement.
{"formula": "CaMn(PO4)2", "space_group": "C2/m", "property": "altermagnetism and spin splitting", "method": {"name": "r²SCAN+U (U = 1.7 eV on Mn)", "program": "dft", "known_error": "Its classing of a given order agreed with a second analysis for all 137 antiferromagnets in our tests, so it is as sure as the calculated order and structure."}, "notes": ["In the calculated order, spins are opposed in half of the Mn–Mn pairs at 4.66 Å and in all at 5.14 Å. The real crystal's pattern can be another.", "The remaining notes are on the crystal's structure and ground state.", "In our tests on oxides, the gap in r²SCAN with a U missed measured ones by 0.5 eV on average, and was about as often too wide as too narrow.", "r²SCAN+U can choose the wrong magnetic order, or give one to a crystal that really has none."], "structure": {"cell": {"a": 7.771, "b": 5.142, "c": 6.946, "beta": 92.45}, "sites": [["Ca", "2a", 0, 0, 0], ["Mn", "2c", 0, 0, 0.5], ["P", "4i", 0.3637, 0, 0.7163], ["O", "4i", 0.2356, 0, 0.5435], ["O", "4i", 0.2932, 0, 0.9141], ["O", "8j", 0.0201, 0.2528, 0.3003]], "relaxed_in": "r²SCAN+U (U = 1.7 eV on Mn)", "starting_structure": "a calculated one from the Open Quantum Materials Database"}, "values": {"is_altermagnet": false, "largest_spin_moment_within_a_sphere_μB": 2.55}, "ground_state": {"method": "r²SCAN+U", "program": "dft", "energy_above_hull_meV_per_atom": 0, "magnetic_order": "antiferromagnetic"}, "notes_on_the_results": {"notes": ["It isn't an altermagnet, since a translation takes one spin's atoms to the other's, which makes the two spins' bands the same at every k-point. None of the orders that were searched is one."]}}